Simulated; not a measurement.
{"formula": "Sc3Ni4Ge4", "space_group": "Immm", "property": "surface energy and work function", "of": {"face": "(1 0 0)", "termination": "Sc3Ni4Ge4, with Sc3Ni4Ge4 at 1.95 Å beneath it as cut"}, "method": {"name": "r²SCAN on a slab", "program": "dft", "known_error": "In our r²SCAN tests, work functions were 0.2 eV too low on average and up to 0.7 (37 faces of 16 crystals), and five elements' mean surface energies within 21% of measurement; compounds' are untested."}, "notes": ["The slab has no spin, so any moment that Ni would take up at the face is left out.", "The surface stress is rough: in our test on one face of a metal, it went from 0.8 to 1.9 N/m with the mesh and the thickness.", "The cut breaks 19.0 Sc–Ge (2.78 to 2.84 Å), 9.5 Ni–Ge (2.39 Å), 9.5 Sc–Ni (2.86 Å) and 4.7 Ni–Ni (2.77 Å) bonds per nm², for the two new faces together.", "The slab is bare and stoichiometric. A learned potential (PET-OMat) chose its cut and starting positions, from which r²SCAN relaxed it. A reconstruction may have been missed, and no other thickness was tried."], "structure": {"cell": {"a": 3.89, "b": 6.574, "c": 12.84}, "sites": [["Sc", "2a", 0, 0, 0], ["Sc", "4j", 0.5, 0, 0.373], ["Ni", "8l", 0, 0.3033, 0.3219], ["Ge", "4h", 0, 0.1954, 0.5], ["Ge", "4i", 0, 0, 0.2187]], "relaxed_in": "r²SCAN", "starting_structure": "a calculated one from the Materials Project", "slab": {"atoms": 66, "thickness_A": 11.7, "surface_cell": {"a": 6.57, "b": 12.84, "gamma": 90.0}}}, "values": {"surface_energy_J_per_m2": 1.91, "work_function_eV": 4.31, "tensile_surface_stress_averaged_over_directions_N_per_m": 1.8, "outer_atoms_move_out_from_slab_middle_A": {"Sc": {"least": -0.2, "greatest": -0.06}, "Ni": -0.27, "Ge": 0.2}}, "ground_state": {"method": "r²SCAN", "program": "dft", "energy_above_hull_meV_per_atom": 0, "magnetic_order": "none"}, "run_times": {"this_property": ["The learned potential PET-OMat, first guess at the structure, which DFT may not use (11 atoms): 12 s on 4 vCPUs (AMD EPYC).", "The learned potential PET-OMat, screening and relaxations of candidate slabs, 3 runs (at most 112 atoms): from 47 s (1 face) to 5.4 min (13 faces) on 16 vCPUs (AMD EPYC), summing to 7.3 min.", "r²SCAN relaxation in a fixed cell, 3 runs (cell with vacuum, 5 steps): from 36 s (22 atoms, 60 k-points) to 93 s (55 atoms, 20 k-points) on 16 vCPUs (AMD EPYC), summing to 3.1 min.", "r²SCAN single point, 5 runs: from 37 s (11 atoms, 1,296 k-points) to 1.8 min (55 atoms, 48 k-points, cell with vacuum) on 16 vCPUs, summing to 6.1 min.", "r²SCAN single point (11 atoms, 1,386 k-points): 4.2 min on 4 vCPUs (Intel Xeon Platinum 8488C).", "Together these used 4.7 vCPU-hours.", "These runs were for 3 cuts of its faces together."]}}